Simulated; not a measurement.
{"formula": "C18H12N6O4Zn", "space_group": "C2", "property": "refractive index and optical absorption", "method": {"name": "r²SCAN+rVV10 by independent particles, moved to HSE06's gap, without excitons, local fields, phonons or spin–orbit coupling", "program": "dft", "known_error": "In our tests on 54 crystals with direct gaps over 1.2 eV, it missed the refractive index measured below the gap by 3% on average, while Abbe numbers were about a quarter too high, and absorption near the edge was often only half the measured."}, "notes": ["Local fields would lower the index and the absorption most for light polarised perpendicular to its layers. In our tests on four layered semiconductors, that index less the one within the layers was 0.2 to 0.6 too high, so a large birefringence may be half the real one, and a small one many times too small or of the wrong sign.", "Coordinates of k are in the reciprocal axes of the conventional cell.", "The remaining notes are on the crystal's structure and ground state.", "The gap in r²SCAN+rVV10 is typically 20 to 30% too narrow, by our tests."], "values": {"refractive_index_at_long_wavelengths": 1.79, "electronic_permittivity": 3.19, "refractive_index_at_589_nm": 1.84, "refractive_index_at_589_nm_by_polarisation": {"at 19° from a": 1.55, "at 15° from c": 1.96, "along b": 1.97}, "birefringence_at_long_wavelengths": 0.369, "birefringence_at_589_nm": 0.417, "abbe_number": 21, "onset_of_direct_absorption_at_1_per_μm_eV": 4.46, "onset_above_band_gap_eV": 0.07, "onset_of_direct_absorption_at_10_per_μm_eV": 4.59, "direct_absorption_at_589_nm_per_μm": 0, "efficiency_of_an_ideal_solar_cell_0.5_μm_thick_by_direct_absorption_percent": 0.0}, "structure": {"cell": {"a": 13.06, "b": 7.882, "c": 8.172, "beta": 94.35}, "sites": [["Zn", "2a", 0, -0.001, 0], ["C", "4c", 0.0907, 0.2446, 0.2424], ["C", "4c", 0.0887, 0.8967, 0.7168], ["C", "4c", 0.1166, 0.5906, 0.6458], ["C", "4c", 0.1183, 0.7614, 0.6012], ["C", "4c", 0.1314, 0.4655, 0.5309], ["C", "4c", 0.1404, 0.8066, 0.4428], ["C", "4c", 0.1469, 0.5144, 0.3709], ["C", "4c", 0.1545, 0.6835, 0.326], ["C", "4c", 0.1964, 0.3883, 0.1051], ["O", "4c", 0.0603, 0.8422, 0.8549], ["O", "4c", 0.0907, 0.0477, 0.6753], ["N", "4c", 0.1036, 0.1636, 0.1051], ["N", "4c", 0.148, 0.3874, 0.2479], ["N", "4c", 0.1714, 0.2539, 0.0174], ["H", "4c", 0.0385, 0.2057, 0.3318], ["H", "4c", 0.1013, 0.5569, 0.7701], ["H", "4c", 0.13, 0.3324, 0.5646], ["H", "4c", 0.1422, 0.9398, 0.4114], ["H", "4c", 0.1674, 0.7179, 0.2008], ["H", "4c", 0.2483, 0.4878, 0.0736]], "relaxed_in": "r²SCAN+rVV10", "starting_structure": "a measured one from the Crystallography Open Database"}, "ground_state": {"method": "r²SCAN+rVV10", "program": "dft", "energy_above_hull_meV_per_atom": 240, "magnetic_order": "none"}, "notes_on_the_results": {"notes": ["Every transition is moved up by 0.75 eV, which makes the least direct gap 4.40 eV, as in HSE06. That is also its band gap.", "The transition across r²SCAN+rVV10's least direct gap, at a point near k = (0.97, 0, −0.19), is weak: its Kane energy 2|p|²/m is 0.03 eV, as a mean over polarisations. The first transition at that point whose mean Kane energy is 1 eV or more lies 0.62 eV higher.", "Some polarisation reaches 1 per μm at 4.45 eV, and at 4.53 eV all of them do, a spread of 0.08 eV. The first polarisation lies along b and the last nearly perpendicular to the bc plane, 90° apart.", "Up to 11 eV, the mean ε₂, smoothed, has 6 peaks, of which the lowest in energy and the most prominent are 5.5 at 4.9 eV, 3.7 at 5.5 eV, 2.9 at 6.1 eV and 2.2 at 6.9 eV.", "The onsets share the error of HSE06's gap. In our tests on crystals other than halides to which it gave 4 to 6 eV, HSE06 missed 14 measured band gaps by 0.4 eV on average, nearly always too narrow, and 28 edges of absorption by as much, either way.", "The remaining notes are on the crystal's structure and ground state.", "Its volume ends 5% smaller than in the measured structure from which it began. The calculation leaves out thermal and zero-point expansion."]}, "run_times": {"this_property": ["HSE06 single point with band energies (41 atoms, 18 k-points, bands at 5 k-points): 61 s on 16 vCPUs (AMD EPYC).", "r²SCAN+rVV10 single point with independent-particle optics, 2 runs (41 atoms, 48 k-points): 37 s (1 k-point for the optics, 63 empty bands) and 3.6 min (101 empty bands) on 16 vCPUs (AMD EPYC).", "Together these used 83 vCPU-minutes."]}}